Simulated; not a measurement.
{"formula": "Pu2O3", "space_group": "Ia-3", "property": "Bader charges", "method": {"name": "r²SCAN+U (U = 1 eV on Pu), with Bader's analysis of the density", "program": "our DFT code", "known_error": "In our tests on over 100 crystals, our DFT code's and VASP's mean charges of an element differed by 0.01 e in the median, and by about 0.3 e at most, in perchlorates, where our DFT code's match a calculation with all the electrons."}, "notes": ["A Bader charge is not an oxidation state: in a salt it's usually smaller, and in an alloy it also counts how the atoms share the space.", "Our own script averages the atoms' charges, and gives any maximum of the density on a bond between two like atoms of a non-metal or metalloid to those atoms.", "The values leave out spin–orbit coupling.", "The remaining notes are on the crystal's structure and ground state.", "With spin–orbit coupling a gap in r²SCAN+U is usually too narrow, so it needn't be nearer the real one than the gap without.", "r²SCAN+U can choose the wrong magnetic order, or give one to a crystal that really has none."], "caution": "The crystal's structure or ground state is in some doubt; see the notes after the results.", "structure": {"cell": {"a": 11.058}, "sites": [["Pu", "8a", 0, 0, 0], ["Pu", "24d", 0.2767, 0, 0.25], ["O", "48e", 0.1019, 0.1377, 0.6306]], "relaxed_in": "r²SCAN+U (U = 1 eV on Pu)", "starting_structure": "a calculated one from the Materials Project"}, "values": {"mean_charges_e": {"Pu": 2.06, "O": -1.37}, "mean_basin_volumes_Å3": {"Pu": 19.7, "O": 15.0}}, "ground_state": {"method": "r²SCAN+U", "program": "our DFT code", "energy_above_hull_meV_per_atom": 0, "magnetic_order": "ferromagnetic"}, "notes_on_the_results": {"notes": ["The remaining notes are on the crystal's structure and ground state.", "The ground state's moments on plutonium are the spins alone, without the orbital moments that spin–orbit coupling brings. The real moments on plutonium, and their order, may be quite different, or they may vanish.", "An order of the f orbitals shifts atoms by up to 0.02 Å, which is averaged out in the structure that is given.", "The ground state's band edges weren't searched for again with spin–orbit coupling, so its gap with that may be too wide."]}, "run_times": {"this_property": ["Our DFT code, r²SCAN+U single point with Bader charges (40 atoms, 4×4×4 k-mesh, spin-polarised): 6.3 min on 16 vCPUs (AMD EPYC)."]}}